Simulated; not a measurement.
{"formula": "Sc2AuZn2", "space_group": "I4mm", "property": "Bader charges", "method": {"name": "r²SCAN, with Bader's analysis of the density", "program": "our DFT code", "known_error": "In our tests on over 100 crystals, our DFT code's and VASP's mean charges of an element differed by 0.01 e in the median, and by about 0.3 e at most, in perchlorates, where our DFT code's match a calculation with all the electrons."}, "notes": ["Sites are numbered by element in the order of the structure's list, and are given only where an element's atoms differ by 0.05 e or more.", "A Bader charge is not an oxidation state: in a salt it's usually smaller, and in an alloy it also counts how the atoms share the space.", "Our own script averages the atoms' charges, and gives any maximum of the density on a bond between two like atoms of a non-metal or metalloid to those atoms.", "Electrons between the atoms, as in an electride, count as an atom's unless the density has a maximum there.", "The values leave out spin–orbit coupling."], "values": {"mean_charges_e": {"Sc": 1.5, "Au": -1.32, "Zn": -0.84}, "charges_of_unlike_sites_e": {"Sc1": 1.55, "Sc2": 1.44, "Zn1": -1.28, "Zn2": -0.4}, "mean_basin_volumes_Å3": {"Sc": 11.7, "Au": 24.6, "Zn": 20.6}}, "structure": {"cell": {"a": 3.371, "c": 15.694}, "sites": [["Sc", "2a", 0, 0, 0], ["Sc", "2a", 0, 0, 0.2064], ["Au", "2a", 0, 0, 0.3992], ["Zn", "2a", 0, 0, 0.6043], ["Zn", "2a", 0, 0, 0.8092]], "relaxed_in": "r²SCAN", "starting_structure": "a calculated one from the Alexandria database"}, "ground_state": {"method": "r²SCAN", "program": "our DFT code", "energy_above_hull_meV_per_atom": 46, "magnetic_order": "none"}, "run_times": {"this_property": ["Our DFT code, r²SCAN single point with Bader charges (5 atoms, 1,125 k-points): 19 s on 4 vCPUs (AMD EPYC)."]}}